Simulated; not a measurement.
{"formula": "MnFe2I6Br2", "space_group": "P-3", "property": "Bader charges", "method": {"name": "r²SCAN+U+rVV10 (U = 1.7 eV on Mn and 2.5 eV on Fe), with Bader's analysis of the density", "program": "our DFT code", "known_error": "In our tests on over 100 crystals, our DFT code's and VASP's mean charges of an element differed by 0.01 e in the median, and by about 0.3 e at most, in perchlorates, where our DFT code's match a calculation with all the electrons."}, "notes": ["A Bader charge is not an oxidation state: in a salt it's usually smaller, and in an alloy it also counts how the atoms share the space.", "Our own script averages the atoms' charges, and gives any maximum of the density on a bond between two like atoms of a non-metal or metalloid to those atoms.", "The values leave out spin–orbit coupling.", "The remaining notes are on the crystal's structure and ground state.", "In our tests on five chlorides and bromides, the gap in r²SCAN with a U was up to 1.5 eV too narrow.", "With spin–orbit coupling a gap in r²SCAN+U+rVV10 is usually too narrow, so it needn't be nearer the real one than the gap without.", "r²SCAN+U+rVV10 can choose the wrong magnetic order, or give one to a crystal that really has none."], "caution": "The crystal's structure or ground state is in some doubt; see the notes after the results.", "structure": {"cell": {"a": 7.145, "c": 9.732}, "sites": [["Mn", "1a", 0, 0, 0], ["Fe", "2d", "1/3", "2/3", 0.2596], ["I", "6g", -0.0094, 0.3224, 0.175], ["Br", "2d", "1/3", "2/3", 0.4946]], "relaxed_in": "r²SCAN+U+rVV10 (U = 1.7 eV on Mn and 2.5 eV on Fe)", "starting_structure": "a calculated one from the Alexandria database"}, "values": {"mean_charges_e": {"Mn": 1.21, "Fe": 1.22, "I": -0.45, "Br": -0.47}, "mean_basin_volumes_Å3": {"Mn": 13.6, "Fe": 13.9, "I": 45.6, "Br": 41.7}}, "ground_state": {"method": "r²SCAN+U+rVV10", "program": "our DFT code", "energy_above_hull_meV_per_atom": 137, "magnetic_order": "antiferromagnetic"}, "notes_on_the_results": {"notes": ["The basins leave out 7% of the cell, where the density is under 0.001 electrons per bohr³.", "The remaining notes are on the crystal's structure and ground state.", "The ground state's band edges weren't searched for again with spin–orbit coupling, so its gap with that may be too wide."]}, "run_times": {"this_property": ["Our DFT code, r²SCAN+U+rVV10 single point with Bader charges (22 atoms, 54 k-points, spin-polarised): 1.8 min on 16 vCPUs (Intel Xeon)."]}}